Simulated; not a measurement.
{"formula": "Se", "space_group": "P3_121", "property": "surface energy and band edges", "of": {"face": "(1 0 -1 0)", "termination": "Se, with Se at 0.85 Å and Se at 1.70 Å beneath it as cut"}, "method": {"name": "r²SCAN+rVV10 on a slab, with HSE06 for the band edges that are marked so", "program": "dft", "known_error": "In our tests on ten faces, ionisation energies were on average 0.4 eV off in HSE06 and 0.8 in r²SCAN, and up to 1.1 and 1.7 too low (MgO), and seven faces' affinities 0.3 and 0.4 eV off on average, and up to 0.9 and 1.2; the surface energy is untested."}, "notes": ["Layers, chains or molecules can stay where the learned potential left them, with forces under the limit, so the outer atoms' moves are unsure.", "The cut breaks no bond between nearest neighbours.", "The slab is bare and stoichiometric. A learned potential (PET-OMat) chose its cut and starting positions, from which r²SCAN+rVV10 relaxed it, with its middle held. A reconstruction may have been missed."], "caution": "The crystal's structure or ground state is in some doubt; see the notes after the results.", "values": {"surface_energy_J_per_m2": 0.19, "ionisation_energy_eV": 5.26, "electron_affinity_eV": 4.19, "ionisation_energy_hse06_eV": 5.48, "electron_affinity_hse06_eV": 3.91, "gap_at_face_eV": 1.07, "tensile_surface_stress_averaged_over_directions_N_per_m": 0.3, "outer_atoms_move_out_from_slab_middle_A": {"Se": -0.01}}, "measured": ["Measured on Se (P3121): electron affinity 3.7 eV.", "Measured on Se (hexagonal, P3121): electron affinity 4.73 eV.", "Measured on Se (P3121): ionisation energy 6 eV (photoemission threshold).", "Measured on Se (P3121): mean surface energy 0.291 J/m² (sessile drop)."], "structure": {"cell": {"a": 4.299, "c": 5.036}, "sites": [["Se", "3a", 0.2282, 0, "1/3"]], "relaxed_in": "r²SCAN+rVV10", "starting_structure": "a measured one from the Crystallography Open Database", "slab": {"atoms": 18, "thickness_A": 22.3, "surface_cell": {"a": 4.3, "b": 5.04, "gamma": 90.0}}}, "ground_state": {"method": "r²SCAN+rVV10", "program": "dft", "energy_above_hull_meV_per_atom": 0, "magnetic_order": "none"}, "notes_on_the_results": {"notes": ["The remaining notes are on the crystal's structure and ground state.", "At its size, the gap in r²SCAN+rVV10 is typically 20 to 40% too narrow, by our tests, and can be under half the real one."]}, "run_times": {"this_property": ["The learned potential PET-OMat, first guess at the structure, which DFT may not use (3 atoms): 11 s on 4 vCPUs (Intel Xeon).", "The learned potential PET-OMat, screening and relaxations of candidate slabs, 3 runs (at most 128 atoms): from 43 s (1 face) to 1.9 min (12 faces) on 16 vCPUs, summing to 3.4 min.", "r²SCAN+rVV10 relaxation in a fixed cell, 6 runs (cell with vacuum): from 8 s (12 atoms, 16 k-points, 4 steps) to 38 s (42 atoms, 6 k-points, 6 steps) on 16 vCPUs (AMD EPYC), summing to 2.2 min.", "r²SCAN+rVV10 single point, 8 runs: from 5 s (3 atoms, 144 k-points) to 25 s (21 atoms, 12 k-points, cell with vacuum) on 4 vCPUs (AMD EPYC), summing to 1.8 min.", "r²SCAN+rVV10 single point, 8 runs: from 10 s (30 atoms, 4 k-points, cell with vacuum) to 95 s (42 atoms, 63 k-points, cell with vacuum) on 16 vCPUs (AMD EPYC), summing to 4.2 min.", "r²SCAN+rVV10 single point with band energies, 3 runs (cell with vacuum): from 20 s (18 atoms, 20 k-points, bands at 33 k-points) to 77 s (42 atoms, 12 k-points, bands at 20 k-points) on 16 vCPUs (AMD EPYC), summing to 2.2 min.", "r²SCAN+rVV10 single point with band energies, 2 runs (3 atoms, bands at 1 k-point): 3 s (100 k-points) and 4 s (243 k-points) on 4 vCPUs (AMD EPYC).", "HSE06 single point with band energies (3 atoms, 243 k-points, bands at 5 k-points): 19 s on 16 vCPUs (AMD EPYC).", "HSE06 single point, 3 runs (cell with vacuum): from 55 s (12 atoms, 9 k-points) to 5.9 min (30 atoms, 4 k-points) on 16 vCPUs (AMD EPYC), summing to 12 min.", "Together these used 6.5 vCPU-hours.", "These runs were for 3 cuts of its faces together."]}}